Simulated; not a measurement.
{"formula": "Cs3Gd2Br9", "space_group": "R-3c", "property": "electric field gradients and quadrupole couplings", "method": {"name": "r²SCAN+rVV10", "program": "dft", "known_error": "In our tests on 74 crystals, none a known magnet or with a U, 83 quadrupole couplings lay typically 10% from the measured ones, but small ones can be far off, and in four salts with nearly degenerate d orbitals Fe's Mössbauer splittings were mostly 1.6 to 3 times too large."}, "notes": ["The gradients are for atoms at rest. Vzz is the tensor's principal value of largest size. A coupling is the size of eQVzz/h, for the isotope's tabulated quadrupole moment Q (Stone, IAEA, INDC(NDS)-0833, 2021). A site's number counts its element's sites in the structure's order.", "Spin–orbit coupling is left out, which can move the gradients at and beside Gd. In our tests it moved some heavy elements' by next to nothing, and Bi's in Bi₂Se₃ by over half.", "The gradient at Gd is less sure than the known error says: in our tests on three metals, Gd's was 0.4 to 1.6 times the measured one.", "The gradients are those of the magnetic state, whose order, uneven filling of the orbitals or slight distortion can give a site a gradient or an asymmetry that the structure's symmetry forbids. Where it makes a site's atoms differ, the largest is given. An NQR line leaves out the hyperfine field of that order, which would split it.", "The remaining notes are on the crystal's structure and ground state.", "The gap of a halide in r²SCAN+rVV10 is typically 25 to 35% too narrow, by our tests.", "r²SCAN+rVV10 can choose the wrong magnetic order, or give one to a crystal that really has none."], "caution": "The crystal's structure or ground state is in some doubt; see the notes after the results.", "values": {"sites": {"Cs": {"Vzz_1e21_V_per_m2": -1.87, "asymmetry": 0.05, "isotope": "133Cs", "quadrupole_coupling_size_MHz": 0.155, "highest_NQR_line_MHz": 0.033}, "Gd": {"Vzz_1e21_V_per_m2": 4.94, "asymmetry": 0.0, "isotope": "155Gd", "quadrupole_coupling_size_MHz": 152, "highest_NQR_line_MHz": 75.9}, "Br1": {"Vzz_1e21_V_per_m2": -8.81, "asymmetry": 0.16, "Vzz_axis": "at right angles to c", "isotope": "79Br", "quadrupole_coupling_size_MHz": 65.8, "highest_NQR_line_MHz": 33.0}, "Br2": {"Vzz_1e21_V_per_m2": 5.52, "asymmetry": 0.66, "Vzz_axis": "towards a neighbouring Gd", "isotope": "79Br", "quadrupole_coupling_size_MHz": 41.2, "highest_NQR_line_MHz": 22.1}}}, "structure": {"cell": {"a": 13.595, "c": 19.142}, "sites": [["Cs", "18e", 0.3372, 0, 0.25], ["Gd", "12c", 0, 0, 0.1478], ["Br", "18e", 0.8404, 0, 0.25], ["Br", "36f", 0.0072, 0.1825, 0.4165]], "relaxed_in": "r²SCAN+rVV10", "starting_structure": "a guess, made by putting other elements into another crystal's structure, and relaxing or resizing it with learned potentials"}, "ground_state": {"method": "r²SCAN+rVV10", "program": "dft", "energy_above_hull_meV_per_atom": 0, "magnetic_order": "antiferromagnetic", "kind_of_order_is_decided_in_this_method": false}, "notes_on_the_results": {"notes": ["By Löwdin's projections, Br1's p orbital along the axis of Vzz holds 1.84 electrons, and the two across it 1.77 each on average; Br2's p orbital along the axis of Vzz holds 1.75 electrons, and the two across it 1.82 each on average. These counts move charge from anions to cations, so they compare only between sites with like neighbours, and to about 0.03 electron. In our tests an imbalance of under 0.2 electron followed the gradient poorly.", "The remaining notes are on the crystal's structure and ground state.", "The magnetic order is undecided, since the lowest states are too close to rank with confidence."]}, "run_times": {"this_property": ["r²SCAN+rVV10 single point with electric field gradients (28 atoms, 50 k-points, spin-polarised): 2.8 min on 16 vCPUs (Intel Xeon).", "r²SCAN+rVV10 single point (28 atoms, 50 k-points, spin-polarised): 2.4 min on 16 vCPUs (Intel Xeon).", "Together these used 83 vCPU-minutes."]}}